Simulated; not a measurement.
{"material": "amorphous Hf₂Si₂O₅N₂", "defect": "Os in place of Hf", "method": "These results are calculated by density functional theory, in the hybrid HSE06 unless a key names another functional. The film is modelled by 6 periodic cells, with no surface, which were chosen from 12 for a low energy, a wide gap and few dangling bonds. First the learned potential PET-MAD-S 1.6 quenched them from the melt at about 70 K/ps, with springs to keep hot anions from pairing. r²SCAN then aged each by keeping whichever of over 100 local disturbances lowered it, and r²SCAN+rVV10 relaxed it to zero stress. Plain r²SCAN then relaxed its atoms once more. Each site is a random Hf atom of a cell. The film only relaxes about the defect, and isn't melted or annealed with it, so an impurity that was there during growth may be bonded otherwise. Our plane-wave PAW DFT code relaxed each charge at fixed volume and spin, first in r²SCAN (500 eV) from distorted starts and from the neighbouring charges' structures, and then in HSE06 (450 eV) from the best of those, at Γ. Spin–orbit coupling and zero-point motion are left out. Charged cells have Kumagai and Oba's correction, and vertical levels that of Gake et al., both in our own code, with the film's dielectric constants from perturbation theory in r²SCAN, at Γ in one to three of its cells.", "known_error": "In our tests, mostly on vacancies, H and main-group guests in oxides and nitrides, a site's thermodynamic level in HSE06 moved by 0.05 eV in VASP at the same structures (root mean square), by 0.2 in a cell four times as large, and by 0.2 with 60% more starts, which moved a mean of six sites by 0.1. Most hardly moved, and a few by 1 eV or more. Those starts moved HSE06's vertical levels by 0.4 eV, and formation energies in both HSE06 and r²SCAN by 0.2, apart from two sites in Si₃N₄. Where we compared them, HSE06's gaps of such cells lay from about 1.5 eV under measured ones (SiO₂ and AlN) to about 1 over (Nb₂O₅), so whether a level near an edge is in a real film's gap isn't settled.", "check_against_measurements": "We found no measured level of an identified defect in an amorphous nitride. In HSE06, eleven vertical levels in amorphous oxides were 0.9 eV from measured absorption, photoemission and detrapping energies (root mean square), which misses our bar of 0.6, though an absorption also has the attraction that these leave out. The error in a change was 1.2 eV, against 2.1 for predicting none. HSE06's thermodynamic levels in two silicate glasses failed against redox potentials in melts: under 80% of pairs were in order, and changes were worse than predicting none. A melt compensates each charge and these cells don't, and the errors follow the defect's charge, by about 1 eV for each unit.", "definitions": "A level is the Fermi level at which two relaxed charges are equal in energy, whatever barrier lies between them. A vertical level keeps the atoms of its first charge, and has no attraction between electron and hole. Each method's edges are its own highest filled and lowest empty levels of the same cell with nothing added. They can be tail states, and they and the film's own traps can lie on the miscoordinated atoms that a fast quench leaves. U is the level at which a charge gains an electron less that at which it loses one. It is given only at sites where every carrier is on or beside the defect, and the spin on the Os changes in both steps with no bond between anions made or broken, so its mean needn't be the difference of the mean levels. A carrier counts as spread if under about half of it lies in a sphere of 15 atoms' volume. So small a cell can't hold a shallow, hydrogen-like state. A state with no unpaired electron is spin-restricted. Each method has its own state of each charge, which is the lowest that it found, except that one with a spread carrier has to be 0.7 eV lower to count, and one with a carrier trapped elsewhere 0.5 eV. Charges that weren't tried can be lower, as the film itself can trap further carriers. A bond is any contact within 0.45 Å of the covalent radii's sum that no third atom bridges at over 80°. Formation energies have the Fermi level at the method's own valence edge, and exchange atoms with hcp Os and hcp Hf. They leave out what the glass itself gained, where undoing the defect shows a gain. If the Os held all the change, its formal valence would be the charge plus 4. An atom's spin or share is that in its Voronoi cell.", "charges_tried": ["+2", "+1", "0", "−1", "−2"], "site": "6 of 6", "place_angstrom": [10.64, 4.67, 10.72], "bonds_of_the_Hf_that_was_there_in_r2scan": "N at 1.96, O at 2.08, O at 2.11, O at 2.22, O at 2.24, N at 2.34, O at 2.43 Å", "the_host_cells_atoms_by_number_of_bonds_in_r2scan": {"Hf": {"5": 5, "6": 11, "7": 4}, "N": {"3": 12, "4": 8}, "O": {"2": 18, "3": 31, "4": 1}, "Si": {"4": 18, "5": 2}}, "structure_before_relaxing_made_from_the_r2scan_host": {"lattice_angstrom": [[11.024, -0.077, -0.093], [-0.079, 11.324, 0.432], [-0.09, 0.417, 10.899]], "positions_angstrom": {"Hf1": [6.09, 1.53, 8.98], "Hf2": [8.43, 10.49, 3.09], "Hf3": [1.58, 3.59, 2.9], "Hf4": [5.06, 10.51, 1.46], "Hf5": [4.3, 9.34, 9.01], "Hf6": [10.62, 0.95, 1.78], "Hf7": [9.83, 2.17, 5.11], "Hf8": [8.04, 10.81, 10.85], "Hf9": [9.04, 4.27, 2.69], "Hf10": [8.97, 3.08, 8.25], "Hf11": [4.2, 6.08, 1.06], "Hf12": [1.22, 7.35, 8.74], "Hf13": [5.39, 2.86, 1.69], "Hf14": [4.66, 0.62, 5.71], "Hf15": [7.58, 7.58, 1.77], "Hf16": [5.88, 6.02, 4.32], "Hf17": [6.83, 9.03, 6.54], "Hf18": [0.62, 0.16, 7.28], "Hf19": [3.32, 4.26, 9.53], "N20": [4.47, 4.18, 0.36], "N21": [9.35, 8.42, 0.52], "N22": [6.38, 4.64, 5.89], "N23": [2.34, 3.89, 4.8], "N24": [6.11, 8.58, 8.34], "N25": [2.77, 8.55, 7.94], "N26": [10.35, 4.59, 8.78], "N27": [3.22, 1.87, 6.71], "N28": [10.28, 10.21, 2.36], "N29": [0.1, 7.03, 10.56], "N30": [4.55, 11.36, 8.29], "N31": [3.53, 11.46, 4.35], "N32": [8.59, 0.63, 0.89], "N33": [2.95, 11.33, 1.57], "N34": [6.99, 7.4, 5.27], "N35": [7.08, 9.57, 1.71], "N36": [0.62, 6.29, 7.1], "N37": [1.99, 0.59, 9.16], "N38": [8.11, 6.02, 3.23], "N39": [8.09, 1.12, 8.86], "O40": [8.86, 3.36, 10.31], "O41": [8.59, 8.53, 3.56], "O42": [5.82, 3.94, 3.45], "O43": [9.76, 11.42, 6.86], "O44": [5.31, 10.02, 5.45], "O45": [4.89, 7.45, 10.23], "O46": [0.99, 9.53, 0.45], "O47": [0.25, 1.16, 10.98], "O48": [2.34, 5.95, 9.48], "O49": [0.98, 5.07, 1.56], "O50": [7.14, -0.26, 6.49], "O51": [7.63, 3.17, 1.69], "O52": [4.08, 6.22, 5.09], "O53": [8.42, 1.95, 6.56], "O54": [4.57, 9.25, 2.95], "O55": [1.57, 3.82, 7.44], "O56": [10.68, 3.61, 3.78], "O57": [8.69, 10.21, 8.87], "O58": [9.91, 6.76, 5.06], "O59": [10.83, 1.75, 8.39], "O60": [9.41, 0.84, 3.57], "O61": [9.27, 7.57, 8.9], "O62": [6.63, 5.94, 8.47], "O63": [1.45, 6.4, 4.51], "O64": [0.75, 8.58, 5.9], "O65": [3.11, 8.83, 5.13], "O66": [4.48, 4.62, 7.97], "O67": [5.93, 1.95, 5.16], "O68": [1.47, 3.31, 10.19], "O69": [11.08, 9.4, 8.26], "O70": [7.42, 7.37, 10.6], "O71": [0.76, 1.85, 5.85], "O72": [6.83, 3.38, 8.17], "O73": [10.47, 2.99, 1.45], "O74": [3.44, 2.48, 2.37], "O75": [6.36, 2.54, 10.73], "O76": [8.83, 8.86, 6.69], "O77": [1.34, 1.47, 2.88], "O78": [6.04, 11.15, 10.55], "O79": [9.16, 5.91, 11.56], "O80": [8.17, 3.26, 4.29], "O81": [3.55, 10.05, 10.79], "O82": [10.08, 3.82, 6.45], "O83": [5.72, 6.71, 2.21], "O84": [4.07, 2.23, 9.29], "O85": [0.35, 7.68, 2.18], "O86": [5.6, 0.86, 1.91], "O87": [3.16, 5.25, 2.84], "O88": [2.58, 7.16, 0.89], "O89": [2.0, 10.73, 6.64], "Si90": [8.4, 0.37, 7.3], "Si91": [9.38, 7.33, 10.55], "Si92": [3.4, 1.16, 8.24], "Si93": [4.08, 9.84, 4.34], "Si94": [0.16, 4.71, 7.44], "Si95": [0.42, 7.02, 5.6], "Si96": [2.19, 9.13, 6.43], "Si97": [6.04, 4.7, 7.55], "Si98": [2.03, 2.91, 6.14], "Si99": [2.28, 10.51, 0.27], "Si100": [2.82, 5.51, 4.44], "Si101": [0.88, 1.87, 9.71], "Si102": [1.08, 6.67, 1.13], "Si103": [9.5, 8.98, 8.13], "Si104": [6.31, 7.25, 9.37], "Si105": [10.78, 8.97, 1.37], "Si106": [2.92, 0.9, 2.57], "Si107": [7.98, 2.14, 0.44], "Si108": [8.48, 7.16, 4.46], "Si109": [6.6, 3.36, 4.82], "Os110": [10.64, 4.67, 10.72]}}, "gap_in_hse06_ev": 4.27, "gap_in_r2scan_ev": 3.34, "levels": [{"charges": "+2/+1", "above_valence_edge_in_hse06_ev": 0.98, "below_conduction_edge_in_hse06_ev": 3.3, "above_valence_edge_in_r2scan_ev": 0.49}, {"charges": "+1/0", "above_valence_edge_in_hse06_ev": 1.89, "below_conduction_edge_in_hse06_ev": 2.39, "above_valence_edge_in_r2scan_ev": 1.43}, {"charges": "0/−1", "above_valence_edge_in_hse06_ev": 2.21, "below_conduction_edge_in_hse06_ev": 2.06, "above_valence_edge_in_r2scan_ev": 1.55}, {"charges": "−1/−2", "above_valence_edge_in_hse06_ev": 2.81, "below_conduction_edge_in_hse06_ev": 1.46, "above_valence_edge_in_r2scan_ev": 2.23}], "vertical_levels": [{"from_charge": "+2", "to_charge": "+1", "above_valence_edge_in_hse06_ev": 2.04, "below_conduction_edge_in_hse06_ev": 2.23}, {"from_charge": "+1", "to_charge": "+2", "above_valence_edge_in_hse06_ev": -0.04, "below_conduction_edge_in_hse06_ev": 4.32, "notes_on_hse06": ["Here it lies within the valence band."]}, {"from_charge": "+1", "to_charge": "0", "above_valence_edge_in_hse06_ev": 2.93, "below_conduction_edge_in_hse06_ev": 1.35}, {"from_charge": "0", "to_charge": "+1", "above_valence_edge_in_hse06_ev": 0.79, "below_conduction_edge_in_hse06_ev": 3.48}, {"from_charge": "0", "to_charge": "−1", "above_valence_edge_in_hse06_ev": 4.04, "below_conduction_edge_in_hse06_ev": 0.23}, {"from_charge": "−1", "to_charge": "0", "above_valence_edge_in_hse06_ev": 1.02, "below_conduction_edge_in_hse06_ev": 3.25}, {"from_charge": "−1", "to_charge": "−2", "above_valence_edge_in_hse06_ev": 4.15, "below_conduction_edge_in_hse06_ev": 0.12}, {"from_charge": "−2", "to_charge": "−1", "above_valence_edge_in_hse06_ev": 1.87, "below_conduction_edge_in_hse06_ev": 2.4}], "u_by_charge_in_hse06_ev": {"+1": 0.91, "0": 0.33, "−1": 0.6}, "states_in_hse06": [{"charge": "+2", "unpaired_electrons": 0, "carriers": "on or beside the defect", "lowest_of_the_charges_tried_at_fermi_levels": "below 0.98 eV", "formation_energy_in_r2scan_ev": 6.75, "correction_included_in_hse06_ev": 0.41, "bonds_of_the_added_Os": "N at 1.69, O at 1.90, O at 1.98, O at 2.04, N at 2.07, O at 2.46 Å", "other_minima": [{"uncorrected_energy_over_this_in_hse06_ev": 0.49, "unpaired_electrons": 2}], "unpaired_electrons_tried_in_either_method": [0, 2], "starts": {"HSE06": 2, "r²SCAN": 17}, "largest_force_ev_per_angstrom": 0.044, "relaxed_positions_of_atoms_that_moved_over_0.15_angstrom": {"Hf10": [8.82, 2.94, 8.27], "N26": [10.62, 4.62, 9.08], "N38": [8.22, 6.02, 3.13], "O40": [8.62, 3.32, 10.18], "O56": [10.67, 3.48, 3.7], "O64": [0.73, 8.53, 6.04], "O73": [10.48, 3.15, 1.23], "O79": [9.24, 5.8, 11.33], "O82": [10.01, 3.85, 6.69], "Os110": [10.8, 4.9, 10.73]}}, {"charge": "+1", "unpaired_electrons": 1, "carriers": "on or beside the defect", "lowest_of_the_charges_tried_at_fermi_levels": "above 0.98 eV and below 1.89 eV", "formation_energy_in_r2scan_ev": 7.24, "correction_included_in_hse06_ev": 0.06, "bonds_of_the_added_Os": "N at 1.76, O at 1.96, O at 1.98, N at 2.10, O at 2.17, O at 2.34 Å", "atoms_with_most_spin": [{"atom": "Os110", "spin": 0.58}, {"atom": "N26", "spin": 0.26, "from_the_added_atom_angstrom": 1.8, "bonds": "Si at 1.74, Os at 1.76, Hf at 2.39 Å"}], "other_minima": [{"uncorrected_energy_over_this_in_hse06_ev": 0.2, "unpaired_electrons": 1}, {"uncorrected_energy_over_this_in_hse06_ev": 0.48, "unpaired_electrons": 3}, {"uncorrected_energy_over_this_in_hse06_ev": 0.96, "unpaired_electrons": 3}], "unpaired_electrons_tried_in_either_method": [1, 3], "starts": {"HSE06": 4, "r²SCAN": 13}, "largest_force_ev_per_angstrom": 0.042, "relaxed_positions_of_atoms_that_moved_over_0.15_angstrom": {"N26": [10.45, 4.62, 9.0], "O40": [8.6, 3.31, 10.2], "O47": [0.41, 1.2, 11.05], "O48": [2.49, 6.07, 9.46], "O49": [0.82, 5.16, 1.74], "O56": [10.66, 3.46, 3.67], "O64": [0.73, 8.53, 6.04], "O73": [10.53, 3.08, 1.2], "O75": [6.23, 2.47, 10.78], "O79": [9.25, 5.79, 11.41], "O82": [10.04, 3.82, 6.61], "Os110": [10.83, 4.82, 10.71]}}, {"charge": "0", "unpaired_electrons": 0, "carriers": "on or beside the defect", "lowest_of_the_charges_tried_at_fermi_levels": "above 1.89 eV and below 2.21 eV", "formation_energy_in_r2scan_ev": 8.66, "bonds_of_the_added_Os": "N at 1.83, O at 2.00, O at 2.10, O at 2.13, O at 2.15, N at 2.15 Å", "other_minima": [{"uncorrected_energy_over_this_in_hse06_ev": 0.04, "unpaired_electrons": 2}, {"uncorrected_energy_over_this_in_hse06_ev": 0.09, "unpaired_electrons": 2}, {"uncorrected_energy_over_this_in_hse06_ev": 0.65, "unpaired_electrons": 4}], "unpaired_electrons_tried_in_either_method": [0, 2, 4], "starts": {"HSE06": 4, "r²SCAN": 17}, "largest_force_ev_per_angstrom": 0.01, "relaxed_positions_of_atoms_that_moved_over_0.15_angstrom": {"Hf14": [4.51, 0.67, 5.71], "N26": [10.56, 4.4, 9.04], "N27": [3.08, 1.84, 6.78], "N28": [10.2, 10.26, 2.22], "N29": [-0.03, 6.92, 10.53], "N36": [0.49, 6.36, 7.27], "N38": [7.99, 6.03, 3.41], "O40": [8.66, 3.57, 10.27], "O49": [0.79, 5.01, 1.47], "O63": [1.36, 6.32, 4.67], "O68": [1.83, 3.13, 10.07], "O73": [10.23, 3.07, 1.36], "O79": [9.15, 6.15, 12.01], "O82": [10.05, 3.9, 6.62], "O87": [2.94, 5.29, 2.79], "O88": [2.47, 7.06, 0.74], "Os110": [10.31, 4.84, 10.8]}}, {"charge": "−1", "unpaired_electrons": 1, "carriers": "on or beside the defect", "lowest_of_the_charges_tried_at_fermi_levels": "above 2.21 eV and below 2.81 eV", "formation_energy_in_r2scan_ev": 10.21, "correction_included_in_hse06_ev": 0.21, "bonds_of_the_added_Os": "N at 1.78, O at 2.07, O at 2.09, N at 2.10, O at 2.33, Si at 2.41 Å", "atoms_with_most_spin": [{"atom": "Os110", "spin": 0.72}, {"atom": "N26", "spin": 0.11, "from_the_added_atom_angstrom": 1.8, "bonds": "Si at 1.72, Os at 1.78, Hf at 2.25 Å"}], "other_minima": [{"uncorrected_energy_over_this_in_hse06_ev": 0.12, "unpaired_electrons": 3}], "unpaired_electrons_tried_in_either_method": [1, 3, 5], "starts": {"HSE06": 4, "r²SCAN": 23}, "largest_force_ev_per_angstrom": 0.025, "relaxed_positions_of_atoms_that_moved_over_0.15_angstrom": {"Hf3": [1.29, 3.49, 2.95], "Hf6": [10.45, 1.05, 1.65], "Hf7": [9.69, 2.09, 5.12], "Hf9": [8.9, 4.23, 2.77], "Hf14": [4.37, 0.63, 5.7], "Hf15": [7.81, 7.38, 1.8], "Hf16": [5.72, 6.04, 4.32], "Hf18": [0.78, 0.33, 7.16], "N26": [10.44, 4.56, 8.95], "N27": [2.94, 1.83, 6.79], "N28": [10.2, 10.25, 2.16], "N29": [0.09, 6.85, 10.73], "N34": [6.88, 7.53, 5.24], "N36": [0.49, 6.36, 7.21], "N38": [7.96, 5.91, 3.48], "O40": [8.67, 3.39, 10.34], "O41": [8.7, 8.39, 3.51], "O47": [0.17, 1.27, 10.91], "O49": [1.27, 5.19, 2.05], "O51": [7.48, 3.16, 1.7], "O52": [4.07, 6.1, 5.51], "O55": [1.49, 3.94, 7.31], "O56": [10.53, 3.57, 3.89], "O61": [9.69, 7.73, 8.76], "O67": [5.69, 1.99, 5.32], "O68": [1.77, 3.17, 10.04], "O69": [11.18, 9.68, 8.11], "O70": [7.6, 7.34, 10.41], "O71": [0.7, 1.94, 5.68], "O73": [10.39, 3.16, 1.49], "O77": [1.22, 1.36, 2.76], "O79": [9.02, 6.05, 12.13], "O80": [8.01, 3.08, 4.33], "O82": [9.94, 3.89, 6.59], "O83": [5.93, 6.75, 2.11], "O87": [3.71, 5.79, 3.13], "O89": [2.16, 10.72, 6.58], "Si91": [9.41, 7.36, 10.35], "Si100": [2.88, 5.58, 4.56], "Si102": [1.12, 6.6, 1.26], "Si103": [9.65, 9.16, 7.99], "Si107": [7.81, 2.14, 0.46], "Os110": [9.95, 5.02, 10.6]}}, {"charge": "−2", "unpaired_electrons": 2, "carriers": "on or beside the defect", "lowest_of_the_charges_tried_at_fermi_levels": "above 2.81 eV", "formation_energy_in_r2scan_ev": 12.44, "correction_included_in_hse06_ev": 0.66, "bonds_of_the_added_Os": "N at 1.87, O at 2.06, N at 2.08, O at 2.11, Si at 2.31 Å", "atoms_with_most_spin": [{"atom": "Os110", "spin": 1.43}, {"atom": "N26", "spin": 0.26, "from_the_added_atom_angstrom": 1.9, "bonds": "Si at 1.67, Os at 1.87, Hf at 2.15 Å"}, {"atom": "O79", "spin": 0.11, "from_the_added_atom_angstrom": 2.1, "bonds": "Os at 2.06, Hf at 2.06, Hf at 2.18 Å"}], "other_minima": [{"uncorrected_energy_over_this_in_hse06_ev": 1.09, "unpaired_electrons": 4, "carriers": "some trapped elsewhere in the film"}], "unpaired_electrons_tried_in_either_method": [0, 2, 4], "starts": {"HSE06": 2, "r²SCAN": 24}, "largest_force_ev_per_angstrom": 0.036, "relaxed_positions_of_atoms_that_moved_over_0.15_angstrom": {"Hf3": [1.19, 3.48, 2.94], "Hf6": [10.5, 0.97, 1.68], "Hf7": [9.69, 2.13, 5.15], "Hf9": [8.9, 4.24, 2.78], "Hf14": [4.37, 0.63, 5.7], "Hf15": [7.82, 7.36, 1.8], "Hf16": [5.71, 6.04, 4.32], "Hf18": [0.8, 0.37, 7.14], "N21": [9.44, 8.44, 0.37], "N26": [10.47, 4.49, 8.93], "N27": [2.93, 1.82, 6.79], "N34": [6.86, 7.53, 5.27], "N38": [7.91, 5.89, 3.53], "O40": [8.69, 3.46, 10.38], "O41": [8.67, 8.37, 3.51], "O43": [9.81, 11.58, 6.86], "O49": [1.25, 5.16, 1.96], "O50": [7.16, -0.18, 6.63], "O52": [4.04, 6.08, 5.5], "O55": [1.52, 3.93, 7.3], "O56": [10.51, 3.7, 3.98], "O59": [10.96, 1.8, 8.32], "O61": [9.64, 7.8, 8.65], "O67": [5.68, 2.0, 5.33], "O68": [1.8, 3.15, 10.06], "O69": [11.19, 9.72, 8.07], "O70": [7.56, 7.45, 10.39], "O71": [0.71, 1.95, 5.65], "O73": [10.43, 2.99, 1.68], "O76": [8.85, 9.07, 6.53], "O77": [1.27, 1.35, 2.78], "O79": [8.99, 6.07, 12.2], "O80": [7.99, 3.08, 4.34], "O82": [9.97, 3.85, 6.58], "O83": [5.93, 6.76, 2.09], "O87": [3.71, 5.79, 3.11], "O89": [2.17, 10.72, 6.55], "Si91": [9.38, 7.46, 10.24], "Si98": [1.95, 3.0, 6.04], "Si103": [9.65, 9.23, 7.91], "Si108": [8.37, 7.13, 4.58], "Si109": [6.46, 3.34, 4.87], "Os110": [9.85, 5.21, 10.54]}}]}